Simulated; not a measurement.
{"formula": "BaTiO3", "space_group": "Amm2", "property": "core-level binding energy in X-ray photoemission", "of": {"line": "Ti 2p3/2"}, "method": {"name": "HSE06 without the valence electrons' spin–orbit coupling, with a core electron taken out of one atom in a supercell of 80 atoms, and the valence electrons relaxed (ΔSCF)", "program": "dft", "known_error": "In our tests without moments, this calculation in HSE06 missed 25 measured lines of B to Ti by 0.45 eV on average, mostly on the low side."}, "notes": ["The hole leaves the supercell charged. The DFT code adds 0.39 eV for its periodic images, with the electrons' permittivity of 4.9 to 5.6 that it gives in r²SCAN.", "Counted from the valence band's top, an energy tells as much of that top as of the atom's charge, and a spectrum that is counted from the Fermi level would lie higher.", "The energies are the calculation's own, with no measured line to set their scale. In the supercell, the DFT code's search for a lower state of the electrons was off. Satellites, vibrations and surfaces are left out.", "The remaining notes are on the crystal's structure and ground state.", "The gap in r²SCAN is typically 20 to 30% too narrow, by our tests."], "values": {"binding_energy_from_the_valence_band_top_eV": 455.36, "counted_from": "the valence band's top"}, "structure": {"cell": {"a": 3.963, "b": 5.716, "c": 5.749}, "sites": [["Ba", "2a", 0, 0, 0], ["Ti", "2b", 0.5, 0, 0.4844], ["O", "2a", 0, 0, 0.5181], ["O", "4e", 0.5, 0.243, 0.2713]], "relaxed_in": "r²SCAN", "starting_structure": "a measured one from the Crystallography Open Database"}, "ground_state": {"method": "r²SCAN", "program": "dft", "energy_above_hull_meV_per_atom": 0, "magnetic_order": "none"}, "notes_on_the_results": {"notes": ["The same calculation in plain r²SCAN gives 458.13 eV. Part of that difference is the core's own, and alike in all of the element's crystals."]}, "run_times": {"this_property": ["HSE06 single point (5 atoms, 64 k-points): 7 s on 16 vCPUs (AMD EPYC).", "r²SCAN DFPT permittivity and Born charges with their ground state (5 atoms, 250 k-points, further k-points of its own for the field's response): 21 s on 4 vCPUs (AMD EPYC).", "pydefect, image-charge correction: 1 s on 4 vCPUs (AMD EPYC).", "HSE06 ΔSCF core-level binding energy from a ground state and a spin-polarised core-hole run (80 atoms, 4 k-points): 16 min on 32 vCPUs (AMD EPYC).", "r²SCAN single point (5 atoms, 64 k-points): 4 s on 4 vCPUs (AMD EPYC).", "r²SCAN ΔSCF core-level binding energy from a ground state and a spin-polarised core-hole run (80 atoms, 4 k-points): 90 s on 16 vCPUs (AMD EPYC).", "Together these used 9.1 vCPU-hours."]}}